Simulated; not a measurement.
{"formula": "BiTeO4", "space_group": "C2", "property": "relaxed structure and formation energy", "method": {"name": "r²SCAN", "program": "dft", "known_error": "On oxides and halides in our tests, it missed measured formation enthalpies by 0.07 eV per atom and volumes by 1% on average. Its competing phases and elements may have used any of our builds. Put on one zero, their energies agreed within 0.13 meV per atom in nine of ten, but about one magnetic run in fifty ended in another state."}, "notes": ["A learned potential took the relaxation's first steps, and DFT finished it. No distortion of lower symmetry was looked for, except any that an order of spins or orbitals brings, so the crystal may be unstable against one.", "The values with spin–orbit coupling rest on a further run, with no atom moved. All the others leave it out. In our tests on four compounds of Pb, formation energies lay 0.12 eV per atom below measured enthalpies on average without the coupling, and 0.03 below with it.", "The hull is built from a list of measured and predicted phases of these elements, in the same method. Most of those were relaxed by a learned potential and then loosely by DFT, which in a few left the potential's cell as it was.", "Without spin–orbit coupling, which lowers free atoms of Tl, Pb, Bi and Po, the cohesive energy is too high.", "A label such as Bi1 counts that element's sites, in the structure's order.", "The formation energy is relative to rhombohedral Bi, trigonal Te and O₂ molecules.", "The relaxed crystal is itself among the listed phases, one from the Materials Project.", "With spin–orbit coupling a gap in r²SCAN is usually too narrow, so it needn't be nearer the real one than the gap without."], "caution": "Some of these results are doubtful; see the notes after them.", "values": {"formation_energy_eV_per_atom": -1.225, "energy_above_hull_meV_per_atom": 0, "cohesive_energy_eV_per_atom": 3.88, "band_gap_eV": 3.0, "gap_is_direct": false, "least_direct_gap_eV": 3.12, "density_g_per_cm3": 7.92, "volume_Å3_per_atom": 14.0, "magnetic_order": "none", "formation_energy_with_spin_orbit_eV_per_atom": -1.128, "band_gap_with_spin_orbit_eV": 2.82, "least_direct_gap_with_spin_orbit_eV": 2.99, "dimensions_of_bonding": 3, "is_polar": true, "nearest_neighbours_Å": {"Te–O": 1.89, "Bi–O": 2.18}, "neighbours": {"Bi1": "8 O (2 at 2.40, 4 at 2.49 and 2 at 2.50 Å)", "Bi2": "8 O (4 at 2.29 to 2.33 and 4 at 2.64 to 2.77 Å)", "Bi3": "6 O at 2.18 to 2.71 Å [1 more O at 3.11 Å]", "Te1": "6 O at 1.91 to 1.99 Å [TeO₆ octahedron, angles 83 to 96°]", "Te2": "4 O (3 at 1.89 to 2.00 and 1 at 2.33 Å)", "O1": "1 Te at 1.91 Å and 1 Bi at 2.29 Å (Te–O–Bi 134°)", "O2, O7 and O8": "1 Te at 1.89 to 1.94 Å and 2 Bi at 2.24 to 2.49 Å", "O3": "1 Te at 1.93 Å and 2 Bi at 2.18 and 2.50 Å", "O4": "2 Te at 1.91 and 2.33 Å (134° apart) and 1 Bi at 2.64 Å", "O5": "1 Te at 1.94 Å and 3 Bi (1 at 2.42, 1 at 2.49 and 1 at 2.71 Å)", "O6": "2 Te at 1.99 and 2.00 Å (132° apart) and 1 Bi at 2.77 Å"}, "shortest_distances_of_other_pairs_Å": {"Bi–Bi": 3.67}, "lowest_mixture_of_other_formulas": [{"formula": "Bi2TeO6", "space_group": "P2_1/c", "share_of_atoms": 0.75, "formation_energy_eV_per_atom": -1.263, "structure_is_from": "our own calculations"}, {"formula": "TeO2", "space_group": "P4_32_12", "share_of_atoms": 0.25, "formation_energy_eV_per_atom": -1.056, "structure_is_from": "the Materials Project"}], "energy_above_that_mixture_meV_per_atom": -13}, "structure": {"cell": {"a": 12.788, "b": 5.608, "c": 10.306, "beta": 114.56}, "sites": [["Bi", "2a", 0, 0, 0], ["Bi", "2b", 0, 0.0673, 0.5], ["Bi", "4c", 0.2251, 0.5085, 0.0986], ["Te", "4c", -0.0006, 0.552, 0.2493], ["Te", "4c", 0.2328, 0.6301, 0.6354], ["O", "4c", 0.0685, 0.767, 0.4058], ["O", "4c", 0.0784, 0.331, 0.9065], ["O", "4c", 0.1003, 0.6675, 0.1662], ["O", "4c", 0.0989, 0.3019, 0.3584], ["O", "4c", 0.1033, 0.7924, 0.874], ["O", "4c", 0.111, 0.4527, 0.6699], ["O", "4c", 0.1833, 0.9416, 0.6541], ["O", "4c", 0.1849, 0.148, 0.1585]], "relaxed_in": "r²SCAN", "before_relaxation": {"source": "a calculated one from the Alexandria database", "space_group": "C2", "cell": {"a": 12.921, "b": 5.699, "c": 10.421, "beta": 115.32}, "sites": [["Bi", "2a", 0, 0, 0], ["Bi", "2b", 0, 0.0892, 0.5], ["Bi", "4c", 0.2239, 0.5088, 0.0969], ["Te", "4c", 0.0009, 0.5593, 0.2509], ["Te", "4c", 0.2282, 0.6431, 0.6302], ["O", "4c", 0.0718, 0.7802, 0.4064], ["O", "4c", 0.0787, 0.3308, 0.9018], ["O", "4c", 0.0994, 0.6738, 0.1646], ["O", "4c", 0.1024, 0.3141, 0.367], ["O", "4c", 0.1051, 0.7952, 0.8781], ["O", "4c", 0.1078, 0.4616, 0.6651], ["O", "4c", 0.1815, 0.9531, 0.655], ["O", "4c", 0.1844, 0.1543, 0.1607]]}}, "notes_on_the_results": {"notes": ["Through its 8 O, Bi1 shares edges with 4 Bi and 2 Te, and corners with 2 Bi and 4 Te. Through its 8 O, Bi2 shares edges with 2 Te, and corners with 2 Bi and 8 Te. Through its 6 O, Bi3 shares edges with 2 Bi and 2 Te, and corners with 4 Bi (Bi–O–Bi 91 to 127°) and 2 Te. Through its 6 O, Te1 shares edges with 3 Bi, and corners with 4 Bi and 2 Te (Te–O–Te 132 to 134°). Through its 4 O, Te2 shares an edge with 1 Bi, and corners with 4 Bi and 2 Te (Te–O–Te 132 to 134°).", "Another structure of this formula, one from the Materials Project in space group Cc, lies 4 meV per atom below the crystal, which counts as a tie, and has nearly the same volume.", "No moments survive from a start with parallel spins.", "The band gap is indirect, from the zone-boundary point k = (0.5, 0.5, −0.5) to the zone-boundary point k = (1, 0, 0). The least direct gap lies at the zone-boundary point k = (0.5, 0.5, −0.5). Here k is in the reciprocal axes of the conventional cell.", "Without spin–orbit coupling, a wide gap in r²SCAN of an oxide of Bi is typically within about 10% of the measured edge of absorption."]}, "run_times": {"relaxation_and_ground_state": ["The learned potential PET-MAD, first guess at the structure, which DFT may not use (24 atoms): 21 s on 4 vCPUs (AMD EPYC).", "r²SCAN single point, 2 runs (24 atoms): 15 s (24 k-points) and 31 s (30 k-points, spin-polarised) on 4 vCPUs (AMD EPYC).", "r²SCAN single point (24 atoms, 120 k-points): 13 s on 16 vCPUs (AMD EPYC).", "r²SCAN relaxation (24 atoms, 30 k-points, 8 steps): 17 s on 16 vCPUs (AMD EPYC).", "r²SCAN single point with band energies, 2 runs (24 atoms, 30 k-points): 12 s (bands at 28 k-points) and 25 s (bands at 78 k-points) on 16 vCPUs (AMD EPYC).", "r²SCAN+SOC single point with band energies, 2 runs (24 atoms, 24 k-points): 25 s (bands at 10 k-points) and 33 s (with a search for the band edges over many further k-points) on 16 vCPUs (AMD EPYC).", "Together these used 38 vCPU-minutes."]}}